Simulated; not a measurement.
{"formula": "K3Ag2NiBr9", "space_group": "P2_1/m", "property": "relaxed structure and formation energy", "method": {"name": "r²SCAN+U+rVV10 (U = 2.4 eV on Ni)", "program": "dft", "known_error": "On oxides and halides with a U in our tests, it missed measured formation enthalpies by 0.03 eV per atom and volumes by 2% on average. Its competing phases and elements may have used any of our builds. Put on one zero, their energies agreed within 0.13 meV per atom in nine of ten, but about one magnetic run in fifty ended in another state."}, "notes": ["A learned potential took the relaxation's first steps, and DFT finished it. No distortion of lower symmetry was looked for, except any that an order of spins or orbitals brings, so the crystal may be unstable against one.", "The hull is built from a list of measured and predicted phases of these elements, in the same method. Most of those were relaxed by a learned potential and then loosely by DFT, which in a few left the potential's cell as it was.", "The energies of the metals with a U, and of O₂, F₂ and Cl₂, each have a shift that is fitted to measured formation enthalpies.", "The states at the Fermi level are averaged over about 0.1 eV.", "A label such as K1 counts that element's sites, in the structure's order.", "The formation energy is relative to bcc K, fcc Ag, Ni's fitted energy and solid Br₂.", "Our list of phases has no other structure of this formula, so none was compared.", "r²SCAN+U+rVV10 can choose the wrong magnetic order, or give one to a crystal that really has none.", "With a U, an order of the d orbitals can distort a crystal far more than it really does."], "caution": "Some of these results are doubtful; see the notes after them.", "values": {"formation_energy_eV_per_atom": -1.026, "energy_above_hull_meV_per_atom": 46, "band_gap_eV": 0.0, "states_at_fermi_level_per_eV_per_atom": 0.22, "unenhanced_sommerfeld_coefficient_mJ_per_K2_per_mol_of_atoms": 0.53, "density_g_per_cm3": 4.32, "volume_Å3_per_atom": 28.45, "magnetic_order": "antiferromagnetic", "kind_of_order_is_decided_in_this_method": true, "net_moment_μB_per_formula_unit": 0.0, "dimensions_of_bonding": 3, "is_polar": false, "nearest_neighbours_Å": {"Ni–Br": 2.47, "Ag–Br": 2.64, "K–Br": 3.22}, "neighbours": {"K1": "12 Br at 3.22 to 4.12 Å [KBr₁₂ cuboctahedron]", "K2 and K3": "11 Br at 3.46 to 3.89 Å [1 more Br at 4.38 to 4.46 Å]", "Ag1 and Ag2": "6 Br at 2.64 to 2.78 Å [AgBr₆ octahedron, angles 84 to 99°]", "Ni": "6 Br (2 at 2.47, 2 at 2.56 and 2 at 2.57 Å) [NiBr₆ octahedron]", "Br1, Br2 and Br5": "2 Ag at 2.64 to 2.73 Å (179 to 180° apart) and 4 K at 3.54 to 3.71 Å", "Br3 and Br4": "1 Ni at 2.47 Å, 1 Ag at 2.74 to 2.78 Å (Ni–Br–Ag 155 to 158°) and 3 K (1 at 3.22 to 3.24 and 2 at 3.67 Å)", "Br6 and Br7": "1 Ni at 2.56 to 2.57 Å, 1 Ag at 2.67 to 2.69 Å (Ni–Br–Ag 162 to 163°) and 4 K at 3.46 to 4.12 Å"}, "lowest_mixture_of_other_formulas": [{"formula": "KAgBr3", "space_group": "Pnma", "share_of_atoms": 0.667, "formation_energy_eV_per_atom": -1.013, "structure_is_from": "Alexandria"}, {"formula": "NiBr2", "space_group": "R-3m", "share_of_atoms": 0.2, "formation_energy_eV_per_atom": -0.666, "structure_is_from": "the Materials Project"}, {"formula": "KBr", "space_group": "Fm-3m", "share_of_atoms": 0.133, "formation_energy_eV_per_atom": -1.979, "structure_is_from": "the Materials Project"}], "energy_above_that_mixture_meV_per_atom": 46}, "structure": {"cell": {"a": 9.186, "b": 7.299, "c": 12.728, "beta": 90.16}, "sites": [["K", "2e", 0.0076, 0.25, 0.2538], ["K", "2e", 0.3194, 0.25, 0.595], ["K", "2e", 0.6774, 0.25, 0.9062], ["Ag", "2e", 0.1758, 0.25, 0.9205], ["Ag", "2e", 0.8217, 0.25, 0.5785], ["Ni", "2e", 0.5015, 0.25, 0.2507], ["Br", "2a", 0, 0, 0], ["Br", "2c", 0, 0, 0.5], ["Br", "2e", 0.3038, 0.25, 0.1188], ["Br", "2e", 0.7023, 0.25, 0.3807], ["Br", "2e", 0.995, 0.25, 0.7498], ["Br", "4f", 0.3658, 0.5045, 0.8574], ["Br", "4f", 0.3702, 0.0058, 0.3594]], "relaxed_in": "r²SCAN+U+rVV10 (U = 2.4 eV on Ni)", "before_relaxation": {"source": "a calculated one from the Alexandria database", "space_group": "P-3m1", "cell": {"a": 7.549, "c": 9.12}, "sites": [["K", "1a", 0, 0, 0], ["K", "2d", "1/3", "2/3", 0.3173], ["Ag", "2d", "1/3", "2/3", 0.8226], ["Ni", "1b", 0, 0, 0.5], ["Br", "3e", 0.5, 0, 0], ["Br", "6i", 0.1555, 0.8445, 0.6563]]}}, "notes_on_the_results": {"notes": ["The crystal's relaxation began in space group P-3m1 with 15 atoms in the primitive cell, and didn't keep that symmetry.", "Through its 6 Br, each Ag shares corners with 3 Ag (Ag–Br–Ag 179 to 180°) and 3 Ni. Through its 6 Br, Ni shares corners with 6 Ag. That count leaves out K.", "Occupations of the d shells' natural orbitals, out of 1 for each spin, with U = 2.4 eV on Ni: Ni, majority 1.00 × 3, 0.98, 0.97 and minority 1.00 × 3, 0.25, 0.20.", "The electrons with a U may settle in several states, and this is the lowest that a search found in this cell. The orbitals with a U have less symmetry than the starting structure, and the atoms were free to follow.", "Its Fermi level lies about 0.7 eV below a gap of about 1.2 eV, with 8 holes between them for every 60 atoms.", "The crystal comes out as a metal with its U, which suits insulators: a U favours moments, and an order of charges or orbitals that would open a gap can be missed."]}, "run_times": {"relaxation_and_ground_state": ["The learned potential PET-OMat, first guess at the structure, which DFT may not use (15 atoms): 7 s on 4 vCPUs (Intel Xeon).", "r²SCAN+U+rVV10 single point, 7 runs (15 atoms): from 16 s (48 k-points, light settings) to 65 s (36 k-points, spin-polarised, light settings) on 4 vCPUs (Intel Xeon), summing to 4.8 min.", "r²SCAN+U+rVV10 single point, 39 runs (spin-polarised): from 7 s (15 atoms, 4×4×4 k-mesh, light settings) to 3.1 min (60 atoms, 16 k-points, light settings) on 16 vCPUs (Intel Xeon), summing to 20 min.", "r²SCAN+U+rVV10 search for the lowest filling of the orbitals, 2 runs (15 atoms, 9 k-points, spin-polarised, light settings): 38 s to 2.4 min each on 4 vCPUs (Intel Xeon).", "r²SCAN+U+rVV10 search for the lowest filling of the orbitals (60 atoms, 4 k-points, spin-polarised, light settings): 74 s on 16 vCPUs (Intel Xeon).", "r²SCAN+U+rVV10 relaxation, 7 runs (spin-polarised): from 35 s (15 atoms, 288 k-points, 3 steps) to 11 min (60 atoms, 72 k-points, 7 steps) on 16 vCPUs (Intel Xeon), summing to 24 min.", "r²SCAN+U+rVV10 single point with band energies (60 atoms, 72 k-points, bands at 69 k-points, spin-polarised): 6.0 min on 16 vCPUs (Intel Xeon).", "Together these used 14 vCPU-hours."]}}